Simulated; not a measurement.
{"formula": "Cu14GaSi", "space_group": "Amm2", "property": "plasma frequency and Fermi velocity", "method": {"name": "r²SCAN", "program": "The DFT code and BoltzTraP2 26.3.1", "known_error": "In our tests on 28 metals, its plasma frequencies missed the measured ones by 13% in the median and were mostly too high, most of all in the magnets Fe and FeSn, at 1.7 and 2.6 times the measured."}, "notes": ["BoltzTraP2 interpolated the bands from 9933 irreducible k-points. The sums over the Fermi surface are at 300 K, without spin–orbit coupling. The plasma frequency is Drude's, unscreened. All electrons are taken to have one mean free path λ, which isn't calculated. Correlations that make electrons heavier are left out."], "structure": {"cell": {"a": 8.264, "b": 5.188, "c": 8.73}, "sites": [["Cu", "2a", 0, 0, 0], ["Cu", "2a", 0, 0, 0.4997], ["Cu", "4c", 0.2447, 0, 0.6713], ["Cu", "4c", 0.2501, 0, 0.1719], ["Cu", "4d", 0, 0.2485, 0.2502], ["Cu", "4e", 0.5, 0.2486, 0.5919], ["Cu", "8f", 0.2495, 0.2478, 0.4214], ["Ga", "2b", 0.5, 0, 0.8413], ["Si", "2b", 0.5, 0, 0.3419]], "relaxed_in": "r²SCAN", "starting_structure": "a calculated one from the Alexandria database"}, "values": {"plasma_frequency_eV": 6.37, "rms_fermi_velocity_1e5_m_per_s": 7.73, "resistivity_times_mean_free_path_1e-16_ohm_m2": 10.1, "lowest_plasma_frequency_eV": 6.03, "highest_plasma_frequency_eV": 6.82, "resistivity_times_mean_free_path_along_best_axis_1e-16_ohm_m2": 9.56, "resistivity_times_mean_free_path_along_worst_axis_1e-16_ohm_m2": 10.7}, "ground_state": {"method": "r²SCAN", "program": "dft", "energy_above_hull_meV_per_atom": 42, "magnetic_order": "none"}, "notes_on_the_results": {"notes": ["The plasma frequency is 6.82 eV along a, 6.23 along b and 6.03 along c, with a root mean square of 6.37. On their own k-mesh, these sums have 0.30 states per eV and atom at the Fermi level.", "The resistivity times λ is 9.56 × 10⁻¹⁶ Ω m² along a, 10.0 along b and 10.7 along c, with a harmonic mean of 10.1."]}, "run_times": {"this_property": ["r²SCAN single point with band energies, 36 runs (16 atoms, 256 k-points): from 43 s (bands at 78 k-points) to 3.2 min (bands at 552 k-points) on 16 vCPUs, summing to 54 min.", "BoltzTraP2, band interpolation and Boltzmann transport, 4 runs (16 atoms): from 6 s (5 bands, 78 irreducible k-points) to 16 s (6 bands, 1,248 irreducible k-points) on 4 vCPUs (AMD EPYC), summing to 40 s.", "BoltzTraP2, band interpolation and Boltzmann transport, 2 runs (16 atoms, 6 bands): 41 s (3,376 irreducible k-points) and 6.2 min (9,933 irreducible k-points) on 32 vCPUs.", "Together these used 18 vCPU-hours."]}}